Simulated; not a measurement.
{"series": "Core levels after adsorption of trimethylsilyl compounds, Me3SiX, on fluorinated wurtzite ZnO(10-10), with 11.9 F per nm²", "what_changes": "the group X", "about": "These values are gathered from the members' own records, and the series may have further members that aren't given here. A pair of members is compared in the methods that have both. The methods disagree on it if two put it in opposite orders, each by more than any stated margin, and it's otherwise too close to tell if one is within that margin. Signs are counted likewise. A percentage is null where the mean size is within the margin. Agreement between methods doesn't show that they're right.", "quantities": [{"quantity": "Si 2p3/2 binding energy from the clean face's vacuum level, in eV", "methods_and_checks": ["Plane-wave PAW DFT in VASP 6.6.1, as the difference of total energies with and without a core hole, corrected on a surface for the hole's periodic images. Each functional takes the same structure, which r²SCAN+rVV10 in our DFT code relaxed, mostly from a learned potential's proposal. Each element's binding energies are tied to one measured line, so the functionals' agreement on their size shows little, and it's their changes between members that test them. The runs have a frozen core, and on our test molecules r²SCAN's 2p shifts of Al, Si, P and S were on average 6 to 7% larger than all-electron PySCF's, by up to 0.6 eV, and some metals' were off by as large a share or more. A small shift whose initial- and final-state parts nearly cancel can be off by a larger one. A member with unlike atoms of an element gives the sort that its note names. Unless the quantity names an element, that atom can be of another element from one member to the next, as the one that binds comes first. Outside metals each face has its own zero, its vacuum level, so a change of binding energy between faces includes that of their potentials, and spectra wouldn't show it as it stands. Members can differ in their site and coverage, and their own records have the known errors."], "members": [{"member": "SiMe3Cl", "note": "2p3/2 of Si in SiMe3Cl, bonded to 3 C and Cl; its sort is unchecked against measurements", "r²SCAN": 107.82, "HSE06": 107.97, "PBEsol": 107.65}, {"member": "SiMe3(NMe2)", "note": "2p3/2 of Si in SiMe3(NMe2), bonded to N and 3 C; its sort is unchecked against measurements", "r²SCAN": 107.31, "HSE06": 107.44, "PBEsol": 107.17}], "agreement": {"margin": 0.1, "all methods": {"on_each_member's_sign": {"agree": 2, "disagree": 0}, "on_each_pair's_order": {"agree": 1, "disagree": 0}}, "HSE06 against r²SCAN": {"on_each_member's_sign": {"agree": 2, "disagree": 0}, "on_each_pair's_order": {"agree": 1, "disagree": 0}, "mean_difference": 0.14, "mean_absolute_difference_as_percent_of_the_mean_size": 0.1, "mean_absolute_difference_in_changes_between_members_as_percent_of_their_mean_size": 3.9}, "PBEsol against r²SCAN": {"on_each_member's_sign": {"agree": 2, "disagree": 0}, "on_each_pair's_order": {"agree": 1, "disagree": 0}, "mean_difference": -0.155, "mean_absolute_difference_as_percent_of_the_mean_size": 0.1, "mean_absolute_difference_in_changes_between_members_as_percent_of_their_mean_size": 5.9}}}, {"quantity": "shift of the named atom's line from the free molecule's, in eV", "methods_and_checks": ["Plane-wave PAW DFT in VASP 6.6.1, as the difference of total energies with and without a core hole, corrected on a surface for the hole's periodic images. Each functional takes the same structure, which r²SCAN+rVV10 in our DFT code relaxed, mostly from a learned potential's proposal. Each element's binding energies are tied to one measured line, so the functionals' agreement on their size shows little, and it's their changes between members that test them. The runs have a frozen core, and on our test molecules r²SCAN's 2p shifts of Al, Si, P and S were on average 6 to 7% larger than all-electron PySCF's, by up to 0.6 eV, and some metals' were off by as large a share or more. A small shift whose initial- and final-state parts nearly cancel can be off by a larger one. A member with unlike atoms of an element gives the sort that its note names. Unless the quantity names an element, that atom can be of another element from one member to the next, as the one that binds comes first. Outside metals each face has its own zero, its vacuum level, so a change of binding energy between faces includes that of their potentials, and spectra wouldn't show it as it stands. Members can differ in their site and coverage, and their own records have the known errors."], "members": [{"member": "SiMe3Cl", "note": "2p3/2 of Si in SiMe3Cl, bonded to 3 C and Cl; counted from free SiMe3Cl's Si bonded to 3 C and Cl; its sort is unchecked against measurements", "r²SCAN": 0.91, "HSE06": 1.02, "PBEsol": 0.76}, {"member": "SiMe3(NMe2)", "note": "2p3/2 of Si in SiMe3(NMe2), bonded to N and 3 C; counted from free SiMe3(NMe2)'s Si bonded to N and 3 C; its sort is unchecked against measurements", "r²SCAN": 1.45, "HSE06": 1.57, "PBEsol": 1.31}], "agreement": {"margin": 0.1, "all methods": {"on_each_member's_sign": {"agree": 2, "disagree": 0}, "on_each_pair's_order": {"agree": 1, "disagree": 0}}, "HSE06 against r²SCAN": {"on_each_member's_sign": {"agree": 2, "disagree": 0}, "on_each_pair's_order": {"agree": 1, "disagree": 0}, "mean_difference": 0.115, "mean_absolute_difference_as_percent_of_the_mean_size": 9.7, "mean_absolute_difference_in_changes_between_members_as_percent_of_their_mean_size": 1.9}, "PBEsol against r²SCAN": {"on_each_member's_sign": {"agree": 2, "disagree": 0}, "on_each_pair's_order": {"agree": 1, "disagree": 0}, "mean_difference": -0.145, "mean_absolute_difference_as_percent_of_the_mean_size": 12.3, "mean_absolute_difference_in_changes_between_members_as_percent_of_their_mean_size": 1.9}}}, {"quantity": "C 1s binding energy from the clean face's vacuum level, in eV", "methods_and_checks": ["Plane-wave PAW DFT in VASP 6.6.1, as the difference of total energies with and without a core hole, corrected on a surface for the hole's periodic images. Each functional takes the same structure, which r²SCAN+rVV10 in our DFT code relaxed, mostly from a learned potential's proposal. Each element's binding energies are tied to one measured line, so the functionals' agreement on their size shows little, and it's their changes between members that test them. The runs have a frozen core, and on our test molecules r²SCAN's 2p shifts of Al, Si, P and S were on average 6 to 7% larger than all-electron PySCF's, by up to 0.6 eV, and some metals' were off by as large a share or more. A small shift whose initial- and final-state parts nearly cancel can be off by a larger one. A member with unlike atoms of an element gives the sort that its note names. Unless the quantity names an element, that atom can be of another element from one member to the next, as the one that binds comes first. Outside metals each face has its own zero, its vacuum level, so a change of binding energy between faces includes that of their potentials, and spectra wouldn't show it as it stands. Members can differ in their site and coverage, and their own records have the known errors."], "members": [{"member": "SiMe3Cl", "note": "1s of C in SiMe3Cl, bonded to 3 H and Si; its sort is unchecked against measurements", "r²SCAN": 290.71, "HSE06": 290.84, "PBEsol": 290.63}, {"member": "SiMe3(NMe2)", "note": "1s of C in SiMe3(NMe2), bonded to 3 H and Si; its sort is unchecked against measurements", "r²SCAN": 290.69, "HSE06": 290.82, "PBEsol": 290.61}], "agreement": {"margin": 0.1, "all methods": {"on_each_member's_sign": {"agree": 2, "disagree": 0}, "on_each_pair's_order": {"agree": 0, "disagree": 0, "too_close_to_tell": 1}}, "HSE06 against r²SCAN": {"on_each_member's_sign": {"agree": 2, "disagree": 0}, "on_each_pair's_order": {"agree": 0, "disagree": 0, "too_close_to_tell": 1}, "mean_difference": 0.13, "mean_absolute_difference_as_percent_of_the_mean_size": 0.0, "mean_absolute_difference_in_changes_between_members_as_percent_of_their_mean_size": null}, "PBEsol against r²SCAN": {"on_each_member's_sign": {"agree": 2, "disagree": 0}, "on_each_pair's_order": {"agree": 0, "disagree": 0, "too_close_to_tell": 1}, "mean_difference": -0.08, "mean_absolute_difference_as_percent_of_the_mean_size": 0.0, "mean_absolute_difference_in_changes_between_members_as_percent_of_their_mean_size": null}}}, {"quantity": "shift from the substrate's own line, of a surface atom that the species has changed, in eV", "methods_and_checks": ["Plane-wave PAW DFT in VASP 6.6.1, as the difference of total energies with and without a core hole, corrected on a surface for the hole's periodic images. Each functional takes the same structure, which r²SCAN+rVV10 in our DFT code relaxed, mostly from a learned potential's proposal. Each element's binding energies are tied to one measured line, so the functionals' agreement on their size shows little, and it's their changes between members that test them. The runs have a frozen core, and on our test molecules r²SCAN's 2p shifts of Al, Si, P and S were on average 6 to 7% larger than all-electron PySCF's, by up to 0.6 eV, and some metals' were off by as large a share or more. A small shift whose initial- and final-state parts nearly cancel can be off by a larger one. A member with unlike atoms of an element gives the sort that its note names. Unless the quantity names an element, that atom can be of another element from one member to the next, as the one that binds comes first. Outside metals each face has its own zero, its vacuum level, so a change of binding energy between faces includes that of their potentials, and spectra wouldn't show it as it stands. Members can differ in their site and coverage, and their own records have the known errors."], "members": [{"member": "SiMe3Cl", "note": "2p3/2 of surface Zn bonded to O and 2 F, and to Cl of the species; its sort is unchecked against measurements", "r²SCAN": 0.79, "HSE06": 0.81, "PBEsol": 0.76}, {"member": "SiMe3(NMe2)", "note": "2p3/2 of surface Zn bonded to O and 2 F, and to N of the species; its sort is unchecked against measurements", "r²SCAN": 0.61, "HSE06": 0.61, "PBEsol": 0.59}], "agreement": {"margin": 0.1, "all methods": {"on_each_member's_sign": {"agree": 2, "disagree": 0}, "on_each_pair's_order": {"agree": 1, "disagree": 0}}, "HSE06 against r²SCAN": {"on_each_member's_sign": {"agree": 2, "disagree": 0}, "on_each_pair's_order": {"agree": 1, "disagree": 0}, "mean_difference": 0.01, "mean_absolute_difference_as_percent_of_the_mean_size": 1.4, "mean_absolute_difference_in_changes_between_members_as_percent_of_their_mean_size": 11.1}, "PBEsol against r²SCAN": {"on_each_member's_sign": {"agree": 2, "disagree": 0}, "on_each_pair's_order": {"agree": 1, "disagree": 0}, "mean_difference": -0.025, "mean_absolute_difference_as_percent_of_the_mean_size": 3.6, "mean_absolute_difference_in_changes_between_members_as_percent_of_their_mean_size": 5.6}}}]}